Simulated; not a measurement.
{"formula": "Ba4OBr6", "space_group": "P6_3mc", "property": "effective masses", "method": {"name": "r²SCAN+rVV10 without spin–orbit coupling or phonons, as the bare bands' conductivity masses, averaged over each edge's carriers at 300 K", "program": "The DFT code and BoltzTraP2 26.3.1", "known_error": "We have no test on bands as narrow as its holes', whose masses depend strongly on the functional, and whose real carriers often hop as small polarons, while in our tests the electrons' masses of 12 semiconductors were 8% off HSE06's."}, "notes": ["A carrier's mass is the harmonic mean over directions.", "The distance to the next band is the least at one k-point, among the states within 0.1 eV of the edge.", "The remaining notes are on the crystal's structure and ground state.", "The gap of a halide in r²SCAN+rVV10 is typically 25 to 35% too narrow, by our tests."], "structure": {"cell": {"a": 10.326, "c": 7.861}, "sites": [["Ba", "2b", "1/3", "2/3", 0], ["Ba", "6c", 0.1989, 0.8011, 0.4179], ["O", "2b", "1/3", "2/3", 0.3189], ["Br", "6c", 0.1413, 0.8587, 0.0228], ["Br", "6c", 0.4703, 0.5297, 0.7106]], "relaxed_in": "r²SCAN+rVV10", "starting_structure": "a calculated one from the Materials Project"}, "values": {"electron_mass_mₑ": 0.57, "electron_masses_by_direction_mₑ": {"in the ab plane": 0.62, "along c": 0.49}, "electron_density_of_states_mass_mₑ": 0.53, "effective_density_of_conduction_states_at_300_K_per_cm3": 9.6e+18, "conduction_bottom_at": "Γ", "distance_to_the_next_conduction_band_eV": 0.08, "hole_mass_mₑ": 11, "hole_masses_by_direction_mₑ": {"in the ab plane": 8.4, "along c": 22}, "hole_density_of_states_mass_mₑ": 13, "effective_density_of_valence_states_at_300_K_per_cm3": 1.2e+21, "valence_top_at": "H", "distance_to_the_next_valence_band_eV": 0.0}, "ground_state": {"method": "r²SCAN+rVV10", "program": "dft", "energy_above_hull_meV_per_atom": 0, "magnetic_order": "none"}, "notes_on_the_results": {"notes": ["Two bands meet at the valence top."]}, "run_times": {"this_property": ["r²SCAN+rVV10 single point with band energies, 5 runs (22 atoms, 3×3×3 k-mesh): from 17 s (bands at 16 k-points) to 2.0 min (bands at 320 k-points) on 16 vCPUs (AMD EPYC), summing to 5.2 min.", "BoltzTraP2, band interpolation and Boltzmann transport (22 atoms, 11 bands, 98 irreducible k-points): 5 s on 4 vCPUs (AMD EPYC).", "Together these used 83 vCPU-minutes."]}}